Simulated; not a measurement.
{"formula": "Ta2NbFe8Ga", "space_group": "P3m1", "property": "magnetocrystalline anisotropy and orbital moments", "method": {"name": "r²SCAN with spin–orbit coupling, in the projected form, by second variation, summed by tetrahedra, without the spins' canting", "program": "dft", "known_error": "On 20 ferromagnetic metals in our tests, given their measured structures and orders, it had the measured easy direction for 16 and the anisotropy constant within a factor of two for 10, but another order can reverse its sign. r²SCAN has no unique form for spins that can tilt. On 60 random magnets with small cells, in the DFT code but with smearing, older PAW data and coarser k-meshes, the spin–orbit part in its multicollinear form, which we trust less, differed from the projected form's by a median of 21%, and had the other sign for 6."}, "notes": ["With so heavy an element, second variation can be a third off a self-consistent result.", "The anisotropy is for 0 K, and includes the dipolar energy. We haven't tested the orbital moments against measurements.", "An element's sites are numbered as they come in the structure.", "The remaining notes are on the crystal's structure and ground state.", "r²SCAN puts the magnetic metals Cr, Fe and Co too low in energy beside many of their compounds, so one that has been made can seem unstable, most of all where that element is among its competing phases.", "r²SCAN can give a metal moments that are too large, or that the real one lacks, and can choose the wrong order."], "caution": "The crystal's structure or ground state is in some doubt; see the notes after the results.", "values": {"anisotropy_constant_MJ_per_m3": -1.54, "anisotropy_energy_meV_per_magnetic_atom": -0.19, "easy_plane_at_right_angles_to": "c", "direction_is_clear_of_the_k_point_error": true, "field_that_turns_it_out_of_the_plane_T": 3.3, "spin_magnetisation_T": 1.17, "orbital_moments_μB": {"spins along c": {"Ta1": -0.04, "Ta2": -0.007, "Nb": -0.028, "Fe1": 0.065, "Fe2": 0.062, "Fe3": 0.048, "Fe4": 0.054, "Ga": -0.003}, "spins along a": {"Ta1": -0.025, "Ta2": -0.01, "Nb": -0.03, "Fe1": 0.054, "Fe2": 0.048, "Fe3": 0.058, "Fe4": 0.058, "Ga": -0.004}}}, "structure": {"cell": {"a": 4.836, "c": 7.85}, "sites": [["Ta", "1a", 0, 0, 0], ["Ta", "1b", "1/3", "2/3", 0.4901], ["Nb", "1a", 0, 0, 0.617], ["Fe", "1c", "2/3", "1/3", 0.0575], ["Fe", "1c", "2/3", "1/3", 0.5582], ["Fe", "3d", 0.4968, 0.5032, 0.8077], ["Fe", "3d", 0.8349, 0.1651, 0.3067], ["Ga", "1b", "1/3", "2/3", 0.1155]], "relaxed_in": "r²SCAN", "starting_structure": "a calculated one, made by putting other elements into a structure from the Materials Project or the Crystallography Open Database and relaxing it with the learned potential PET-OMat"}, "ground_state": {"method": "r²SCAN", "program": "dft", "energy_above_hull_meV_per_atom": 76, "magnetic_order": "ferrimagnetic", "kind_of_order_is_decided_in_this_method": false}, "notes_on_the_results": {"notes": ["Spin–orbit coupling is added to the collinear state by second variation. In r²SCAN the spin moments within atomic spheres are Ta1 −0.64, Ta2 −0.53, Nb −0.39, Fe1 2.44, Fe2 2.50, Fe3 2.37, Fe4 2.39, Ga −0.07 μB. The magnetic atoms are taken to be those of Fe1, Fe2, Fe3 and Fe4.", "The spins lie in the plane at right angles to c. Along c they cost 0.191 meV per magnetic atom more, so K = −1.54 MJ/m³, to within about 0.08 from the k-points and how they are summed.", "In meV per magnetic atom, the energy along a less that along c is made of −0.172 from spin–orbit coupling in second variation with smearing, −0.021 from removing the smearing and +0.002 from the dipolar fields between the atoms (without a sample's shape). Half the change in each element's spin–orbit energy is Ta −0.198, Nb +0.026, Fe +0.007, Ga −0.001. That splits what two elements cause together equally between them, and would add up to the first part if second order were exact.", "Orbital moments are means over a site's atoms, projected on orthogonalised (Löwdin) atomic orbitals, in second variation, and positive where parallel to the atom's spin.", "As a magnet it has no easy axis, and so no magnetic hardness.", "The dipolar part is summed over the spin density of the run without spin–orbit coupling. It leaves out each atom's field on itself, taking an atom to be all the points that lie nearest to it.", "In its projected form, r²SCAN sees the spin density only along the direction that is being tested, so a tilt of the spins away from that direction has no exchange field. Symmetry lets the spins cant when they lie along some of these directions. The projected form leaves out the energy of that canting, which can exceed the whole anisotropy, and reverse its sign.", "The finest k-mesh has 7,776 points. The directions' energies are summed on it by tetrahedra, which have no smearing but converge more slowly with the k-mesh. The density, the spin and orbital moments and the elements' shares have a Gaussian smearing of 0.1 eV. The PAW data and the cutoff, of 561 eV, are the defaults of the DFT code.", "The remaining notes are on the crystal's structure and ground state.", "The magnetic order is undecided, since the lowest states are too close to rank with confidence."]}, "run_times": {"this_property": ["r²SCAN single point (12 atoms, 288 k-points, spin-polarised): 24 s on 8 vCPUs (Intel Xeon).", "NumPy and SciPy, dipolar sum over the spin density: 4 s on 8 vCPUs (Intel Xeon).", "r²SCAN single point with force-theorem magnetic anisotropy, continued from the converged state, 2 runs (12 atoms, 288 k-points, spin-polarised): 5.5 min (2,304-point k-mesh for the non-self-consistent bands) and 11 min (7,776-point k-mesh for the non-self-consistent bands) on 8 vCPUs (Intel Xeon).", "Together these used 2.3 vCPU-hours."]}}